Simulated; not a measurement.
{"formula": "Sr2YAg5S6", "space_group": "C2/m", "property": "point defect", "of": {"defect": "Ag vacancy", "site": ["Ag", "4i", 0.3479, 0, 0.0415]}, "method": {"name": "DD-RSH-CAM supercell at one k-point, with the atoms held where r²SCAN left them after a search in PBEsol, and corrected for its size", "program": "VASP 6.6.1, with our DFT code for the band gap and the permittivities, and pydefect 0.10.1 for the correction"}, "notes": ["A shallow level's depth isn't the hybrid's own, since the model takes its mass and permittivity from the study in r²SCAN.", "The remaining notes are on the crystal's structure and ground state.", "r²SCAN puts Cu's and Ag's filled d levels too high, so such a compound's gap is typically 0.6 to 1.1 eV too narrow, and can close."], "caution": "Some of these results are doubtful; see the notes after them.", "structure": {"cell": {"a": 13.724, "b": 4.048, "c": 11.226, "beta": 96.6}, "sites": [["Ag", "2a", 0, 0, 0], ["Ag", "4i", 0.0122, 0, 0.2509], ["Ag", "4i", 0.3479, 0, 0.0415], ["Sr", "4i", 0.2568, 0, 0.6953], ["Y", "2d", 0, 0.5, 0.5], ["S", "4i", 0.1289, 0, 0.4504], ["S", "4i", 0.1579, 0, 0.1135], ["S", "4i", 0.3998, 0, 0.271]], "relaxed_in": "r²SCAN", "starting_structure": "a calculated one, made by putting other elements into a structure from the Materials Project or the Crystallography Open Database and relaxing it with the learned potential PET-OMat"}, "values": {"host_band_gap_eV": 2.76, "stable_charges": [0, -1], "transition_levels": [{"charges": "0/-1", "above_valence_band_eV": 0.06, "below_conduction_band_eV": 2.7, "kind": "shallow acceptor"}]}, "ground_state": {"method": "r²SCAN", "program": "our DFT code", "energy_above_hull_meV_per_atom": 0, "magnetic_order": "none"}, "notes_on_the_results": {"notes": ["Charges from +1 to −1 were calculated, in a supercell of 70 atoms whose images lie 11.2 Å apart. There, at one mean-value k-point, away from Γ, VASP relaxed eleven defect structures with PBEsol, and then, with r²SCAN, the best at each charge that the defect held. A relaxation stops, often at its first step in the second functional, once it is predicted to gain under 4 meV more in the first or 8 meV in the second, and that gain is counted. One that runs out of steps may have up to 50 meV left. The size correction (after Kumagai and Oba) uses a static permittivity of 13.9 to 15.1 by axis. Of three sites it is on the one that is lowest at a charge of −1, by 0.05 and 0.14 eV in PBEsol. Its other charges were started only there, and on another site its levels may differ.", "VASP then ran DD-RSH-CAM on two of the defect's structures and on the perfect cell, with the atoms held. Those are the states that were stable in r²SCAN or might become so, and the hybrid hasn't tested any other charge. The valence-band top is the perfect cell's highest level, moved by r²SCAN's step from its k-point to the true top, and the gap of 2.8 eV is DD-RSH-CAM's by our DFT code. DD-RSH-CAM's share of exact exchange falls from 100% at short range to 16% at long range, which is the inverse of the crystal's electronic permittivity, and is half way between at 0.4 Å.", "As the Fermi level rises through the gap, the defect's charge goes from 0 to −1. (0/−1) is shallow: no deeper state of its hole was found, and a hydrogen-like model with a calculated band mass of 0.91 free-electron masses binds it by roughly 0.059 eV. No positive state was found to be stable in the gap.", "Counting from the valence-band top, the study from r²SCAN's energies, in HSE06's gap of 2.3 eV, has (0/−1) shallow, about 0.059 eV from the valence-band top by a hydrogen-like model.", "At a charge of −1, its 4 nearest S (at first 2.59 to 2.82 Å away) move about 0.05 Å outwards, and its 2 nearest Ag (at first 2.98 Å away) move about 0.05 Å inwards.", "In DD-RSH-CAM some of the charge is in a band at a charge of 0, so that state is left out.", "These further numbers aren't settled. A state at a charge of 0 isn't counted, since some of the charge is in a band. If it is counted, then by DD-RSH-CAM's own states, at 0 and −1, (0/−1) lies 0.23 eV above the valence-band top. The energy of so spread a hole depends on the cell. At its one k-point, the perfect crystal's highest filled level lies 0.10 eV below the valence-band top, and the hole gains up to 0.24 eV by exchange with itself."], "on_the_method": {"known_error": "This sort of defect wasn't checked systematically, but donors' levels deeper than 0.1 eV were 0.4 eV from measured ones on average, and anion vacancies' 0.2 eV."}}, "run_times": {"this_property": ["Our DFT code, r²SCAN DFPT permittivity and Born charges with their ground state (14 atoms, 60 k-points, further k-points of its own for the field's response): 40 s on 16 vCPUs (AMD EPYC).", "Our DFT code, RPA@r²SCAN dielectric matrix at one q-point with its ground state (14 atoms, 3 k-points, 1,292 empty bands, 150 eV screening cutoff): 41 s on 16 vCPUs (Intel Xeon).", "Our DFT code, DD-RSH-CAM single point (14 atoms, 36 k-points): 2.1 min on 16 vCPUs (Intel Xeon).", "Our DFT code, DD-RSH-CAM's screened stand-in single point with band energies (14 atoms, 36 k-points, bands at 2 k-points): 2.7 min on 16 vCPUs (Intel Xeon).", "Our DFT code, r²SCAN single point (14 atoms, 36 k-points): 16 s on 4 vCPUs (Intel Xeon Platinum 8488C).", "Our DFT code, HSE06 single point with band energies (14 atoms, 36 k-points, bands at 2 k-points): 69 s on 16 vCPUs (AMD EPYC).", "Our DFT code, r²SCAN single point with band energies (14 atoms, 96 k-points, bands at 4 k-points): 42 s on 4 vCPUs (Intel Xeon).", "Our DFT code, r²SCAN DFPT Γ-point phonons, permittivity and Born charges with their ground state (14 atoms, 60 k-points, further k-points of its own for the field's response): 82 s on 16 vCPUs (AMD EPYC).", "pydefect, finite-size charge corrections, 11 runs: 2 to 3 s each on 4 vCPUs (AMD EPYC), summing to 26 s.", "Its runs, timed or not, include those on the perfect crystal, and the semilocal search for the defect's structures."]}}